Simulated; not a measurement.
{"formula": "CaZnAl", "space_group": "R-3m", "property": "Bader charges", "method": {"name": "r²SCAN, with Bader's analysis of the density", "program": "our DFT code", "known_error": "In our tests on over 100 crystals, our DFT code's and VASP's mean charges of an element differed by 0.01 e in the median, and by about 0.3 e at most, in perchlorates, where our DFT code's match a calculation with all the electrons."}, "notes": ["Sites are numbered by element in the order of the structure's list, and are given only where an element's atoms differ by 0.05 e or more.", "A Bader charge is not an oxidation state: in a salt it's usually smaller, and in an alloy it also counts how the atoms share the space.", "Our own script averages the atoms' charges, and gives any maximum of the density on a bond between two like atoms of a non-metal or metalloid to those atoms.", "Electrons between the atoms, as in an electride, count as an atom's unless the density has a maximum there."], "values": {"mean_charges_e": {"Ca": 1.28, "Zn": -0.82, "Al": -0.47}, "charges_of_unlike_sites_e": {"Al1": -0.17, "Al2": -0.36, "Al3": -0.64}, "mean_basin_volumes_Å3": {"Ca": 14.5, "Zn": 23.2, "Al": 23.2}}, "structure": {"cell": {"a": 5.616, "c": 40.146}, "sites": [["Ca", "6c", 0, 0, 0.2372], ["Ca", "6c", 0, 0, 0.3204], ["Ca", "6c", 0, 0, 0.4569], ["Zn", "18h", 0.1625, 0.8375, 0.6121], ["Al", "3a", 0, 0, 0], ["Al", "6c", 0, 0, 0.1074], ["Al", "9d", 0.5, 0, 0.5]], "relaxed_in": "r²SCAN", "starting_structure": "a calculated one from the Alexandria database"}, "ground_state": {"method": "r²SCAN", "program": "our DFT code", "energy_above_hull_meV_per_atom": 2, "magnetic_order": "none"}, "run_times": {"this_property": ["Our DFT code, r²SCAN single point with Bader charges (18 atoms, 338 k-points): 20 s on 16 vCPUs (Intel Xeon)."]}}